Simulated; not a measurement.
{"formula": "Ag4CuF7", "space_group": "P-1", "property": "magnetic ordering temperature, exchange couplings and magnons", "method": {"name": "r²SCAN+U (U = 3 eV on Cu) fit to collinear orders' energies, with a classical Monte Carlo", "program": "The DFT code and UppASD 6.0.2", "known_error": "Our tests had too few crystals with such spins to give its error."}, "notes": ["These values belong to the calculated collinear order, which may well not be the real one, and another order would have others.", "The couplings are from the energies of collinear orders, with the relaxed crystal held. 26 runs were made, in cells of up to 48 atoms. The k-meshes have 32 to 75 points.", "The Curie–Weiss temperature is much rougher than an ordering temperature, and can have the wrong sign where couplings compete.", "With the same couplings, quantum spins S would have mean-field and Curie–Weiss temperatures (S + 1)/S times as large as these classical ones.", "With a U the couplings and magnons may still be too strong. Classical spins order too low, which can hide that in the temperature.", "An element's sites are numbered as they come in the structure.", "The remaining notes are on the crystal's structure and ground state.", "r²SCAN+U can choose the wrong magnetic order, or give one to a crystal that really has none.", "Where Cu is beyond divalent, the gap and the moments can be false: r²SCAN with a U gave both to LaCuO₃, whose films are paramagnetic metals (Wang et al., arXiv:2504.07369, 2025).", "With a U, an order of the d orbitals can distort a crystal far more than it really does."], "caution": "The crystal's structure or ground state is in some doubt; see the notes after the results.", "structure": {"cell": {"a": 6.683, "b": 6.794, "c": 8.65, "alpha": 67.6, "beta": 79.1, "gamma": 65.98}, "sites": [["Ag", "2i", 0.0051, 0.5419, 0.8271], ["Ag", "2i", 0.2303, 0.936, 0.6068], ["Ag", "2i", 0.278, 0.5248, 0.4184], ["Ag", "2i", 0.4416, 0.8795, 0.1699], ["Cu", "1a", 0, 0, 0], ["Cu", "1e", 0.5, 0.5, 0], ["F", "2i", 0.0454, 0.2841, 0.4711], ["F", "2i", 0.0484, 0.0561, 0.2263], ["F", "2i", 0.1872, 0.1474, 0.8624], ["F", "2i", 0.2425, 0.7027, 0.0828], ["F", "2i", 0.3662, 0.2835, 0.0798], ["F", "2i", 0.3778, 0.575, 0.7362], ["F", "2i", 0.4936, 0.8524, 0.434]], "relaxed_in": "r²SCAN+U (U = 3 eV on Cu)", "starting_structure": "a calculated one from the Alexandria database"}, "values": {"curie_temperature_K": null}, "ground_state": {"method": "r²SCAN+U", "program": "dft", "energy_above_hull_meV_per_atom": 22, "magnetic_order": "ferrimagnetic", "kind_of_order_is_decided_in_this_method": false}, "notes_on_the_results": {"notes": ["Without a U, this fit gave KCuF₃ five times its measured temperature, so with spins on Cu none of the figures below is given as a value.", "They are fitted to E = −Σ J e·e over pairs of unit vectors, so a positive J favours parallel spins. There are 16 couplings, out to 6.6 Å, which take in those of longer bonds. Of the couplings, 4 are too small to tell from none, and taken as none. The fit misses the energies by 0.08 meV per spin, where those energies span 10 meV per spin. The spins are Ag2 1.0, Cu1 1.0 and Cu2 1.0 μB, by the orders' net moments. Divalent silver is like divalent copper, for which KCuF₃ came out over four times too warm, and it has hardly been tested here. One of the orders lies 1.7 meV per spin below the calculated order.", "The chief couplings in meV, each with the first atom's number of such neighbours and how their spins lie: Ag2–Ag2 −1.14 (1 at 3.52 Å, parallel), +1.09 (1 at 4.00 Å, parallel), −1.97 (1 at 6.32 Å, parallel), −0.70 (1 at 6.62 Å, parallel); Ag2–Cu1 +0.98 (1 at 3.57 Å, opposed), −0.29 (1 at 6.48 Å, opposed), −0.72 (1 at 6.63 Å, opposed), −0.45 (1 at 6.63 Å, opposed); Cu1–Cu2 −6.69 (2 at 3.67 Å, opposed); Ag2–Cu2 +0.60 (1 at 3.73 Å, parallel), −0.15 (1 at 6.20 Å, parallel), −0.73 (1 at 6.48 Å, parallel).", "All of one atom's couplings add up to: Ag2 −2.53, Cu1 +14.3, Cu2 +12.8 meV. In such a sum each counts as positive where it favours this order. In the model, parallel spins lie 7.2 meV per spin above this order, with the structure held.", "Cooled in UppASD, the model ends in a spiral or canted state, 1.7 meV per spin below this order. That gain is 38.4% of the cooled state's energy. In that state the Ag2–Ag2 pairs at 6.32 Å that are parallel in this order have a mean cosine of −0.94, and the Ag2–Cu2 pairs at 6.48 Å that are parallel in this order have a mean cosine of −0.98.", "In a classical Monte Carlo (UppASD) the cooled state orders at 7.4 K, against 52 K in mean field. That state isn't the collinear order that was calculated. Many other orders have almost the same energy, and the order in which the simulated sample began may only be frozen in, so the Monte Carlo's figure is an upper bound. The Curie–Weiss temperature is −34 K. In a ferrimagnet the Curie–Weiss temperature describes only the susceptibility far above the transition, and says little about the transition itself.", "The remaining notes are on the crystal's structure and ground state.", "The crystal's relaxation began in space group C2/m with 12 atoms in the primitive cell, and didn't keep that symmetry.", "Against the structure on which the magnetic orders were first compared, the lowest one's relaxation strains the crystal by up to 2.3% and shifts atoms by up to 0.67 Å.", "The crystal has moments on Ag, which has no U, and in our tests on such compounds the gap in r²SCAN+U was typically a third of HSE06's."]}, "run_times": {"this_property": ["r²SCAN+U single point, 26 runs (spin-polarised): from 19 s (24 atoms, 75 k-points) to 2.1 min (48 atoms, 36 k-points) on 16 vCPUs (AMD EPYC), summing to 28 min.", "UppASD, classical Heisenberg Monte Carlo temperature scan with the model's ground state (4 spins and 20 couplings per cell, supercells of some thousands of spins): 46 s on 16 vCPUs (AMD EPYC).", "Together these used 7.6 vCPU-hours."]}}